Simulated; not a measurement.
{"formula": "NiAu2Zn4", "space_group": "I4/mmm", "property": "optical response and colour of a metal", "method": {"name": "r²SCAN", "program": "dft", "known_error": "In our tests on 21 metals, its reflectance near 633 nm missed the measured one by 4 percentage points in the median, but by 19 to 28 in copper, TiN and AuAl₂, and in an earlier test by 38 in VN."}, "notes": ["The spectrum is that of independent particles, without local fields or spin–orbit coupling. The free electrons' damping isn't calculated, but taken as 0.1 eV. The transitions between bands are smeared by 0.1 eV, and their lifetimes, which would smooth peaks and dips, are left out.", "A reflectance is a flat surface's at normal incidence, and the colour is that of its mirror reflection in daylight. They and ε are means over polarisations. The film is free-standing and has that mean ε, and the sunlight is AM1.5G. The sphere is far smaller than the wavelength, and a value for a range is a mean over photon energy. The dip is the lowest clear local minimum from 390 to 750 nm, and its place is only rough.", "r²SCAN puts the filled d bands of Au too high, so any transitions from them begin too low, in a true metal by some tenths of an eV.", "The lowest plasmon is taken as the first energy at which ε₁ rises through zero with an ε₂ under 2, or under 5 if that zero is sharp."], "values": {"unscreened_plasma_energy_of_free_electrons_eV": 7.53, "least_unscreened_plasma_energy_over_polarisations_eV": 7.29, "polarisation_of_plasmon_and_onset": "none, as they are those of the mean ε", "lowest_plasmon_eV": null, "interband_onset_eV": null, "reflectance_percent": {"450 nm": 57, "550 nm": 63, "633 nm": 69, "650 nm": 72}, "permittivity_at_633_nm": {"ε1": -11, "ε2": 9.0}, "dip_in_reflectance": {"wavelength_nm": 390, "reflectance_percent": 42}, "interband_ε2": {"0.5 eV": 77, "0.75 eV": 29, "1 eV": 15, "1.25 eV": 12, "1.5 eV": 9.7, "2 eV": 8.6, "3 eV": 6.6, "5 eV": 5.5}, "plasmonic_quality_−ε1/ε2_at_633_nm": 1.2, "colour_CIELAB": {"L*": 84, "a*": 1, "b*": 6, "C*": 6}, "sunlight_absorbed_by_an_opaque_piece_percent": 24, "daylight_through_a_10_nm_film_percent": 36, "width_of_hyperbolic_range_eV": 0.0, "absorption_of_a_small_sphere_in_water_um2_per_um3": {"400 to 700 nm": 26, "700 to 1350 nm": 2.5}, "mean_interband_ε2_from_800_to_2500_nm": 23}, "structure": {"cell": {"a": 4.197, "c": 12.119}, "sites": [["Ni", "2a", 0, 0, 0], ["Au", "4e", 0, 0, 0.2416], ["Zn", "8g", 0, 0.5, 0.1047]], "relaxed_in": "r²SCAN", "starting_structure": "a calculated one from the Alexandria database"}, "ground_state": {"method": "r²SCAN", "program": "dft", "energy_above_hull_meV_per_atom": 60, "magnetic_order": "none"}, "notes_on_the_results": {"notes": ["The free electrons' plasma energy is 7.53 eV (7.7 across c and 7.3 along c). The mean ε₁ first rises through zero at 9.89 eV, but with an ε₂ of 2.2 that is too damped to count as a plasmon. With such a loss a zero counts only if its width is under a fifth of its energy, and this one's width is more than that energy. The mean ε has no plasmon up to 24 eV.", "Up to 8 eV, the mean ε₂ of the transitions between bands has local peaks of 10 at 2.3 eV and 10 at 3.5 eV. It is already over 1 at 0.3 eV, the lowest energy that is looked at, so no onset is given.", "At 633 nm, by axis, ε is −13 + 8.9i across c and −5.7 + 9.2i along c. Depending on the polarisation, it reflects 76% across c and 57% along c, a contrast of 18 points by the unrounded values.", "Between 0.5 and 5 eV, a small sphere of it in water absorbs with its most prominent peak at 3.00 eV, where its cross-section for each volume is 47 μm² per μm³ and ε is −3.1 + 6.5i for the polarisation that absorbs most. By 5 eV that cross-section has risen further, to 88. The sphere's plasmon needs ε₁ near −3.5 and a small ε₂."]}, "run_times": {"this_property": ["r²SCAN single point with independent-particle optics (7 atoms, 576 k-points, 93 bands, k·p interpolation between the k-points): 62 s on 4 vCPUs (AMD EPYC)."]}}